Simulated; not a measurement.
{"formula": "Li3Ac2InPb4", "space_group": "P-4m2", "property": "electric field gradients and quadrupole couplings", "method": {"name": "r²SCAN", "program": "dft", "known_error": "In our tests on 74 crystals, 83 quadrupole couplings of various elements lay typically 10% from the measured ones, and within 25% four times in five, though small ones can be far off."}, "notes": ["The gradients are for atoms at rest. Vzz is the tensor's principal value of largest size. A coupling is the size of eQVzz/h, for the isotope's tabulated quadrupole moment Q (Stone, IAEA, INDC(NDS)-0833, 2021). A site's number counts its element's sites in the structure's order.", "Spin–orbit coupling is left out, which can move the gradients at and beside In and Pb. In our tests it moved some heavy elements' by next to nothing, and Bi's in Bi₂Se₃ by over half."], "caution": "Some of these results are doubtful; see the notes after them.", "structure": {"cell": {"a": 4.766, "c": 11.843}, "sites": [["Li", "1a", 0, 0, 0], ["Li", "2g", 0, 0.5, 0.3774], ["Ac", "2g", 0, 0.5, 0.7391], ["In", "1b", 0.5, 0.5, 0], ["Pb", "1c", 0.5, 0.5, 0.5], ["Pb", "1d", 0, 0, 0.5], ["Pb", "2g", 0, 0.5, 0.1523]], "relaxed_in": "r²SCAN", "starting_structure": "a calculated one from the Alexandria database"}, "values": {"sites": {"Li1": {"Vzz_1e21_V_per_m2": -0.09, "asymmetry": 0.0, "isotope": "7Li", "quadrupole_coupling_size_MHz": 0.089, "highest_NQR_line_MHz": 0.044}, "Li2": {"Vzz_1e21_V_per_m2": 0.03}, "Ac": {"Vzz_1e21_V_per_m2": -8.07, "asymmetry": 0.69}, "In": {"Vzz_1e21_V_per_m2": -1.76, "asymmetry": 0.0, "Vzz_axis": "along c", "isotope": "115In", "quadrupole_coupling_size_MHz": 32.8, "highest_NQR_line_MHz": 5.47}, "Pb1": {"Vzz_1e21_V_per_m2": -49.5, "asymmetry": 0.0}, "Pb2": {"Vzz_1e21_V_per_m2": -59.2, "asymmetry": 0.0}, "Pb3": {"Vzz_1e21_V_per_m2": -33.5, "asymmetry": 0.5}}}, "ground_state": {"method": "r²SCAN", "program": "dft", "energy_above_hull_meV_per_atom": 0, "magnetic_order": "none"}, "notes_on_the_results": {"notes": ["By Löwdin's projections, In's p orbital along the axis of Vzz holds 0.68 electrons, and the two across it 0.70 each on average. These counts move charge from anions to cations, so they compare only between sites with like neighbours, and to about 0.03 electron. In our tests an imbalance of under 0.2 electron followed the gradient poorly.", "At Li1, Li2, Ac, Pb1, Pb2 and Pb3, a coarser mesh of k-points may change the gradient by up to a quarter, or by 0.04 × 10²¹ V/m² where it is small.", "We haven't compared a gradient at Ac, Pb1, Pb2 and Pb3 with measurement, so the known error doesn't cover it.", "At Li2 the asymmetry comes out as 0.65, and 7Li's coupling and highest NQR line as 0.03 and 0.016 MHz. Only Vzz is given as a value, and it shows only that the gradient is near zero, since in a metal so small a one may be mostly the k-mesh's noise."]}, "run_times": {"this_property": ["r²SCAN single point with electric field gradients, 2 runs (10 atoms): 11 s (726 k-points) and 22 s (1,440 k-points) on 16 vCPUs (AMD EPYC).", "r²SCAN single point (10 atoms, 384 k-points): 31 s on 4 vCPUs (AMD EPYC).", "Together these used 11 vCPU-minutes."]}}